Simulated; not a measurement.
{"material": "amorphous Si₆₉Sr₃₁ oxynitride with 60% N", "family": "silicate glasses and oxynitrides", "design": {"base": "Si", "second": "Sr", "second_percent": 31, "third": null, "third_percent": 0, "fourth": null, "fourth_percent": 0, "nitrogen": 60}, "nominal_atomic_percent": {"N": 33.91, "O": 22.61, "Si": 30.0, "Sr": 13.48}, "method": "One cell of this glass, which learned potentials quenched from the melt and DFT then relaxed. One cell's values scatter about the glass's. Springs kept the hot anions from pairing. So fast a quench leaves more disorder than a real glass has, and the composition may really crystallise or unmix. VASP then calculated the cells in r²SCAN+rVV10 at one k-point, without spin. A cell counts as relaxed if no force is over 0.15 eV/Å. A learned potential proposes how the ions follow a strain or a field, and directions in which it slides are pinned. That can leave one cell's modulus a fifth too high. The moduli are Voigt's averages, an upper bound. Neighbours are counted within 1.32 times the cation's usual distance to its three nearest anions, and their means are over the cations. The mean bond length averages each kind of bond's median. The formation energy is from the elements' crystals and molecules, whose runs had their own cutoff and k-meshes, with no correction. The electrons' responses are plain r²SCAN's. The spectrum is of independent electrons on a finer mesh, with the empty bands raised by HSE06's shift. Tauc's line is fitted where α is 30,000 to 200,000 per cm, and no gap is given where it ends well below the cells' lowest transitions. The index is at 633 nm, from ε∞ in a finite field, with that spectrum's dispersion.", "check_against_measurements": {"summary": "Against measurements on dense films and bulk glasses of oxides and oxynitrides, this method's mean error, and its root-mean-square error in a change, were: density 1% low and 5% (45 cases); Young's modulus 18% low and 21% (29 cases); index 1% high and 3% (34 cases); dielectric constant κ 3% low and 37% (76 cases); Tauc gap 13% low and 23% (31 cases, and 1 with no value). Over amorphous materials of all sorts, they were 1% high and 2% for 50 bond lengths, and 1% high and 13% for 53 coordination numbers. No formation energy or thermal conductivity was compared.", "properties": {"density": {"bar": "met", "least_change_taken_as_resolved": "12%"}, "Young's modulus": {"bar": "missed, with an error in a change of 21% (23% among films), against a bar of 11% and 64% for predicting no change", "least_change_taken_as_resolved": "26%"}, "refractive index": {"bar": "missed, with an error in a change of 4.1% among films, against a bar of 3.5% and 19% for predicting no change", "least_change_taken_as_resolved": "7%"}, "dielectric constant κ": {"bar": "missed, with an error in a change of 37% (45% among films), against a bar of 15% and 90% for predicting no change", "least_change_taken_as_resolved": "45%"}, "Tauc gap": {"bar": "missed, with an error in a change of 23%, against a bar of 9% and 39% for predicting no change", "least_change_taken_as_resolved": "26%"}, "mean bond length": {"bar": "missed, with an error in a change of 2.7% among films, against a bar of 2% and 22% for predicting no change", "least_change_taken_as_resolved": "4%"}, "mean coordination number": {"bar": "missed, with an error in a change of 13% (15% among films), against a bar of 10% and 69% for predicting no change", "least_change_taken_as_resolved": "17%"}}}, "atoms_in_the_cell": {"N": 34, "O": 22, "Si": 30, "Sr": 13}, "density_g_per_cm3": 3.59, "youngs_modulus_gpa": 148.741, "mean_coordination": 5.023, "mean_bond_length_angstrom": 2.154, "formation_energy_ev_per_atom": -1.952, "static_dielectric_constant": 9.998, "refractive_index": 1.893, "tauc_gap_ev": 4.548, "bulk_modulus_gpa": 101.673, "shear_modulus_gpa": 59.204, "electronic_dielectric_constant": 3.487, "hse06_gap_between_levels_at_gamma_ev": 4.08, "failures": [], "structure_from_the_learned_potential": {"cubic_cell_side_angstrom": 10.907, "positions_angstrom": {"N": [[10.155, 10.635, 5.09], [9.157, 9.952, 9.806], [10.279, 2.372, 4.357], [3.609, 9.339, 10.184], [0.487, 8.663, 9.882], [1.718, 5.04, 10.481], [1.66, 2.235, 0.461], [8.055, 1.51, 9.653], [2.75, 7.01, 8.974], [7.43, 7.076, 3.026], [4.38, 10.274, 7.459], [1.489, 3.685, 5.716], [4.022, 4.006, 4.613], [3.559, 10.007, 2.033], [1.748, 10.782, 6.478], [2.82, 8.097, 6.528], [5.334, 7.974, 1.446], [6.109, 10.412, 9.569], [1.71, 0.187, 3.648], [8.519, 4.145, 9.312], [9.117, 7.711, 5.068], [3.553, 1.08, 9.415], [2.626, 7.537, 0.64], [8.64, 4.731, 2.4], [5.871, 3.283, 10.369], [2.22, 6.216, 4.549], [6.626, 2.954, 3.822], [0.73, 8.718, 4.898], [3.594, 3.906, 1.341], [6.156, 4.803, 1.792], [7.242, 3.559, 6.72], [0.571, 4.295, 2.015], [9.853, 9.248, 7.315], [10.139, 5.051, 4.665]], "O": [[9.982, 3.483, 6.955], [8.616, 0.71, 3.057], [4.165, 1.423, 3.433], [5.461, 1.889, 5.682], [0.334, 6.666, 6.51], [5.302, 7.712, 4.289], [0.729, 0.379, 9.68], [8.73, 5.71, 6.901], [10.752, 10.552, 1.111], [5.262, 7.119, 7.502], [7.815, 2.697, 1.1], [7.868, 6.571, 0.418], [8.015, 1.172, 5.554], [4.561, 5.724, 10.555], [9.033, 7.263, 9.076], [7.575, 10.62, 0.921], [10.2, 6.769, 2.631], [9.162, 9.098, 2.652], [3.902, 10.101, 4.912], [6.741, 9.701, 3.275], [1.414, 2.49, 8.569], [3.318, 5.398, 6.898]], "Si": [[7.321, 3.626, 2.376], [1.926, 1.574, 9.823], [6.068, 8.173, 2.936], [9.796, 6.272, 5.797], [9.775, 8.626, 8.832], [5.032, 4.341, 0.484], [0.987, 10.488, 5.014], [8.027, 10.258, 2.397], [10.282, 5.074, 2.921], [2.959, 6.147, 10.464], [1.904, 3.89, 0.794], [3.652, 6.959, 7.505], [2.192, 8.35, 9.948], [3.352, 10.753, 3.494], [2.711, 4.833, 5.379], [3.13, 9.8, 6.453], [7.469, 5.922, 1.783], [7.653, 10.851, 10.152], [4.926, 2.656, 4.258], [4.408, 10.469, 9.148], [7.039, 2.49, 5.482], [10.718, 3.595, 5.419], [1.592, 7.398, 5.547], [9.324, 1.042, 4.508], [7.587, 3.017, 10.292], [3.943, 8.789, 0.94], [8.98, 7.64, 3.353], [10.089, 9.024, 5.723], [10.741, 10.178, 10.487], [8.55, 4.177, 7.623]], "Sr": [[10.177, 0.9, 7.797], [6.143, 9.56, 5.868], [2.985, 1.876, 6.927], [0.99, 8.897, 2.307], [9.991, 5.886, 10.701], [3.832, 6.072, 2.734], [1.88, 2.601, 3.369], [6.456, 7.579, 9.771], [4.438, 1.35, 0.831], [5.897, 1.89, 8.307], [1.089, 4.776, 8.131], [6.201, 5.778, 5.645], [10.194, 1.958, 1.365]]}}, "structure_relaxed_by_dft": {"cubic_cell_side_angstrom": 10.913, "positions_angstrom": {"N": [[10.162, 10.647, 5.087], [9.16, 9.938, 9.822], [10.291, 2.383, 4.363], [3.605, 9.355, 10.208], [0.502, 8.683, 9.868], [1.727, 5.035, 10.481], [1.657, 2.238, 0.453], [8.066, 1.498, 9.659], [2.779, 7.016, 8.982], [7.435, 7.086, 3.011], [4.391, 10.258, 7.481], [1.494, 3.7, 5.731], [4.02, 4.012, 4.609], [3.573, 10.006, 2.048], [1.757, 10.816, 6.476], [2.815, 8.115, 6.534], [5.345, 7.978, 1.433], [6.105, 10.422, 9.594], [1.722, 0.195, 3.65], [8.512, 4.139, 9.319], [9.119, 7.718, 5.064], [3.533, 1.076, 9.417], [2.631, 7.531, 0.642], [8.642, 4.726, 2.399], [5.863, 3.259, 10.378], [2.219, 6.233, 4.547], [6.636, 2.953, 3.824], [0.725, 8.732, 4.909], [3.589, 3.909, 1.342], [6.158, 4.791, 1.791], [7.237, 3.554, 6.733], [0.57, 4.299, 2.005], [9.826, 9.268, 7.311], [10.153, 5.062, 4.667]], "O": [[9.99, 3.51, 6.962], [8.619, 0.723, 3.068], [4.173, 1.424, 3.427], [5.457, 1.901, 5.686], [0.329, 6.679, 6.517], [5.294, 7.69, 4.273], [0.707, 0.396, 9.684], [8.707, 5.713, 6.886], [10.772, 10.553, 1.113], [5.278, 7.15, 7.477], [7.82, 2.687, 1.09], [7.861, 6.557, 0.403], [8.028, 1.179, 5.572], [4.573, 5.718, 10.566], [9.075, 7.243, 9.066], [7.588, 10.629, 0.932], [10.196, 6.773, 2.62], [9.174, 9.114, 2.659], [3.924, 10.115, 4.929], [6.746, 9.701, 3.288], [1.397, 2.502, 8.567], [3.327, 5.423, 6.891]], "Si": [[7.33, 3.618, 2.365], [1.913, 1.579, 9.82], [6.072, 8.175, 2.929], [9.79, 6.283, 5.797], [9.787, 8.628, 8.827], [5.034, 4.327, 0.488], [0.99, 10.501, 5.014], [8.032, 10.271, 2.413], [10.281, 5.073, 2.919], [2.969, 6.138, 10.471], [1.902, 3.89, 0.794], [3.658, 6.985, 7.501], [2.203, 8.35, 9.96], [3.365, 10.756, 3.508], [2.715, 4.85, 5.377], [3.132, 9.824, 6.466], [7.468, 5.921, 1.779], [7.661, 10.846, 10.167], [4.93, 2.662, 4.253], [4.405, 10.474, 9.165], [7.046, 2.49, 5.485], [10.73, 3.61, 5.425], [1.586, 7.412, 5.552], [9.336, 1.052, 4.521], [7.586, 3.006, 10.294], [3.944, 8.792, 0.949], [8.98, 7.648, 3.351], [10.084, 9.035, 5.72], [10.746, 10.179, 10.491], [8.547, 4.185, 7.627]], "Sr": [[10.186, 0.918, 7.786], [6.131, 9.416, 5.932], [2.996, 1.911, 6.941], [0.987, 8.895, 2.315], [10.002, 5.881, 10.725], [3.833, 6.079, 2.728], [1.893, 2.62, 3.39], [6.462, 7.581, 9.779], [4.391, 1.353, 0.822], [5.905, 1.867, 8.307], [1.094, 4.794, 8.133], [6.203, 5.749, 5.633], [10.2, 1.956, 1.356]]}}, "run_times": ["melt and quench on the learned potential PET-MAD-S 1.6 (with VASP's single points, to correct its pressure), 6 runs (99 to 101 atoms): 5,174 to 9,501 s each on 4 vCPUs (AMD EPYC).", "r²SCAN+rVV10 relaxation in VASP, 6 runs (99 to 101 atoms): 253 to 1,613 s each on 16 vCPUs (AMD EPYC, Intel Xeon).", "r²SCAN response to a field in VASP, 4 runs (99 to 101 atoms): 626 to 1,836 s each on 16 vCPUs (AMD EPYC, Intel Xeon).", "r²SCAN+rVV10 force constants in VASP, 4 runs (99 to 101 atoms): 489 to 647 s each on 16 vCPUs (AMD EPYC).", "r²SCAN+rVV10 elastic constants in VASP, 6 runs (99 to 101 atoms): 736 to 1,377 s each on 16 vCPUs (AMD EPYC, Intel Xeon).", "HSE06 levels in VASP, 4 runs (99 to 101 atoms): 121 to 207 s each on 16 vCPUs (AMD EPYC, Intel Xeon).", "r²SCAN optical spectrum in VASP, 4 runs (99 to 101 atoms): 504 to 811 s each on 16 vCPUs (AMD EPYC)."]}